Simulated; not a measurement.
{"film": "amorphous InGaZnO₄", "defect": "one added H", "method": "Plane-wave PAW DFT in VASP 6.6.1, with the potentials In_d, Ga_d_GW, Zn, O and H, at 450 eV, in a periodic amorphous cell of about 72 metal atoms, made self-consistent at the one k-point (¼, ¼, ¼). Each run begins with a rough one in PBEsol, which in a charged cell gives a BRMIX warning, as it starts from neutral atoms. Every run is a single point at a structure that r²SCAN relaxed in our DFT code, in a cell that a learned potential had quenched. A defect's structure is a minimum from a search about one site. It needn't be the lowest there, nor its charge the stable one. The cell has one defect for about 100 O, and a uniform background cancels any charge. Its O are matched to the perfect film's by the least movement, which also names any vacant site, and a distance from the defect is from the nearest of that site and its H. r²SCAN and LAK are meta-GGAs, and HSE06 is a screened hybrid. A shift is a core electron's binding energy, as XPS sees it, less its element's mean in the perfect cell. An initial-state shift has no hole, and is that of the depth of r²SCAN's 1s level, for the metals too. A shift with the hole comes from the cost in total energy of taking an electron from one atom's O 1s, In 3d, Ga 2p or Zn 2p shell and out of the cell, while the valence electrons relax, without spin, and the atoms and the other core electrons are held. That cost less the 1s level's depth is set against its mean over eight O, or two atoms of that metal, drawn at random from the perfect cell, and the difference is added to the initial-state shift. A defect's cell is aligned with the perfect one on the levels of the half of the atoms that lie furthest from the defect. The atoms described are any hydroxyl's O, the nearest metal to any H on metal and, where electrons are trapped, the nearby metal or pair of metals whose spheres gain most s electrons in r²SCAN. Beside an H, those must also match the metals that hold the electrons in our DFT code. If that leaves no O or no metal, the most changed one is added, which is that within 4 Å whose 1s level the defect moves most, up or down. In, Ga and Zn count as bonded to O within 2.65, 2.35 and 2.5 Å, and to H within 2.45, 2.2 and 2.25, and H to O within 1.3.", "film's_making": "The film is modelled by 8 cubic, periodic and stoichiometric cells of 168 atoms, with no surface and no hydrogen of their own. A learned potential cooled each from a melt, at 10 K/ps from 1,900 to 700 K, at no pressure. r²SCAN relaxed the cells to zero pressure, though a cube keeps a shear stress of about 1 GPa, and aged them: it put a vacancy (neutral, and +2) or a proton at each O, or a hydride beside each metal atom, relaxed, undid that and relaxed again, and kept any form that was over 0.04 eV lower with no O–O or metal–metal bond. A wider search can still find lower ones. A sputtered or ALD film isn't made so, and its structure may differ.", "known_errors": "An initial-state shift can have the wrong sign beside a defect: in our first 450 or so defects, r²SCAN's hole added 0.4 to 1.0 eV at a hydroxyl, and took 0.3 to 1.0 eV from a metal with trapped electrons, 0.2 ± 0.1 from a hydride's metal and 0.1 ± 0.2 from an O beside a vacancy. Beside a charged defect that was alone, with no free carriers, the shifts would be roughly 0.2 eV higher for each positive charge and lower for each negative one, which can be 100% of them, and that isn't added. The few drawn atoms leave the zero of the shifts with a hole unsure by about 0.04 eV, or 8% of a shift of 0.5 eV. In five defects' cells, a cutoff of 600 eV or four k-points moved r²SCAN's shifts by at most 0.01 eV, or 2% of their mean size. Between gases, such shifts were within about 5% of those of PySCF with all electrons, though each metal had only two or three gases. No larger cell was tried, and no second code has repeated a film.", "lab_check": "Against hydroxyls' measured O 1s shifts in eight crystalline hydroxides and oxyhydroxides, r²SCAN's were 14% (0.16 eV) off on average, mostly too small, which passes our bar of 25%. LAK's and HSE06's were 12% off. In amorphous InGaZnO₄, ZnGa₂O₄ and ZnAl₂O₄, seven separations of O 1s from a metal's line, less the same in that metal's own oxide, were 92% (0.23 eV) off in r²SCAN, which misses that bar, though the sources themselves scatter by 0.1 to 0.3 eV. The shifts of metal–metal bonds in GaSe and InSe had the right sign and were 33% too small, but are too few for a test. No shift at a vacancy or a hydride was checked.", "series": "XPS shifts: added H atoms in amorphous InGaZnO₄", "cell": {"name": "cell 8, site 111", "atoms_with_no_defect": "In24 Ga24 Zn24 O96", "side_Å": 12.92, "film's_density_g/cm³": 5.84}, "charge": "+1", "hydrogen_is": "a hydroxyl", "atoms_within_4_Å_of_the_defect_or_described_below,_by_their_numbers_in_this_cell,_xyz_in_Å": "H 168: 0.00 0.00 0.00; O 111: 0.30 0.11 0.93; O 116: 0.04 -0.27 -2.08; Zn 51: 2.17 -0.53 0.96; O 110: -1.17 2.29 -0.17; In 5: 0.35 2.23 1.50; In 19: -1.64 -0.40 2.34; Zn 48: 2.00 -0.27 -2.08; In 12: 0.31 2.34 -1.69; O 131: 2.54 -1.52 -0.68; Zn 62: -0.41 -2.29 -2.19; O 158: -0.72 -2.29 2.13; O 133: -2.17 -2.38 -1.03; O 79: -1.44 1.70 2.57; O 153: 2.34 1.65 -1.91; Zn 64: -1.15 -3.22 0.53; Zn 57: -2.78 1.71 -1.30; O 159: 3.40 0.90 0.74; O 91: 1.54 3.31 0.17; O 82: -3.36 -0.80 1.25; Ga 42: -3.51 -1.20 -0.53; O 96: 0.27 -3.69 -0.70; Zn 59: -1.16 0.07 -3.59; O 136: 2.33 -1.46 2.73; O 85: -1.66 1.96 -2.92; Ga 32: 0.65 -2.02 3.31", "about_this_form": ["A wider search in r²SCAN has since found a lower form at this site and charge.", "The film doesn't go back once this defect is undone, so its changes include a lasting rearrangement."], "atoms": [{"line": "O 1s of atom 111", "is": "a hydroxyl's O", "neighbours_(and_how_many_O_each_metal_has)": "Zn at 1.98 Å (4 O), In at 2.20 Å (6 O), In at 2.46 Å (6 O); H at 0.980 Å", "from_the_defect_Å": 0.98, "in_the_perfect_film": "Zn at 1.90 Å (3 O), Zn at 1.96 Å (4 O), In at 2.15 Å (6 O), In at 2.35 Å (6 O)", "moved_from_there_Å": 0.17, "initial-state_shift_in_r²SCAN_eV": 0.91, "of_which_the_change_from_the_perfect_film_eV": 0.65, "shift_with_the_hole_eV": {"r²SCAN": 1.44, "LAK": 1.59, "HSE06": 1.44}}, {"line": "Zn 2p of atom 62", "is": "the most changed metal within 4 Å", "neighbours": "O at 2.07, 2.08, 2.11, 2.16 and 2.16 Å; nearest metal Zn at 2.71 Å", "from_the_defect_Å": 3.2, "in_the_perfect_film": "O at 1.90, 1.90 and 1.92 Å; nearest metal Zn at 3.02 Å", "moved_from_there_Å": 2.35, "initial-state_shift_in_r²SCAN_eV": 0.12, "of_which_the_change_from_the_perfect_film_eV": -0.78, "shift_with_the_hole_eV": {"r²SCAN": 0.25, "LAK": 0.32, "HSE06": 0.27}}], "other_atoms_within_4_Å": {"columns": "the atom (and its neighbours), its distance from the defect in Å, its initial-state shift in r²SCAN, and the change in that from the perfect film, in eV", "rows": ["O 116 (Zn3, was InZn3) 2.10 -0.18 -0.46", "Zn 51 (4 O) 2.43 -0.16 -0.04", "O 110 (In3Zn) 2.58 -0.17 0.00", "In 5 (6 O) 2.71 -0.09 0.03", "In 19 (6 O) 2.89 -0.25 0.03", "Zn 48 (4 O) 2.90 -0.33 -0.20", "In 12 (5 O, was 6 O) 2.90 0.38 0.24", "O 131 (Zn4) 3.04 -0.10 -0.24", "O 158 (InGaZn) 3.21 -0.23 -0.01", "O 133 (GaZn3) 3.38 0.12 -0.35", "O 79 (In3) 3.40 -0.14 0.10", "O 153 (In2Zn2) 3.44 0.10 0.21", "Zn 64 (4 O) 3.46 -0.29 -0.22", "Zn 57 (4 O) 3.51 0.03 0.09", "O 159 (InZn2) 3.60 -0.70 -0.01", "O 91 (In4) 3.65 -0.45 -0.09", "O 82 (In2Ga) 3.68 -0.46 0.10", "Ga 42 (4 O) 3.75 -0.39 -0.04", "O 96 (Zn4) 3.76 -0.27 -0.27", "Zn 59 (4 O) 3.77 0.11 0.22", "O 136 (Ga2Zn) 3.87 0.68 -0.01", "O 85 (InGaZn2) 3.89 0.40 0.39", "Ga 32 (4 O) 3.94 0.18 -0.01"]}, "initial-state_shifts_in_r²SCAN_of_the_cell's_95_O_other_than_a_hydroxyl's": {"mean_change_from_the_perfect_film_of_the_13_within_4_Å_eV": -0.05, "greatest_eV": {"here": 0.96, "at_the_same_sites_in_the_perfect_film": 0.99}, "number_over_+0.8_eV": {"here": 1, "at_the_same_sites_in_the_perfect_film": 1}}, "rough_addition_to_the_shifts_beside_the_defect_if_it_were_alone,_with_no_background_or_free_carriers,_as_a_point_charge_in_the_film's_calculated_static_permittivity_eV": 0.2, "mean_seconds_for_one_hole_on_16_vCPUs,_with_the_last_two_starting_from_r²SCAN's_orbitals": {"the start in PBEsol": 256, "r²SCAN": 390, "LAK": 445, "HSE06": 2618}, "run_times": ["r²SCAN ground state, with core levels and field gradients, in VASP, 2 runs (168 to 169 atoms): 492 to 896 s each on 16 vCPUs (AMD EPYC).", "single points with a core hole in r²SCAN, then LAK, then HSE06, in VASP, 2 runs (169 atoms): 3,543 to 3,877 s each on 16 vCPUs (AMD EPYC, Intel Xeon).", "LAK ground state, with core levels and field gradients, in VASP (169 atoms): 868 s on 16 vCPUs (AMD EPYC).", "HSE06 ground state, with core levels and field gradients, in VASP (169 atoms): 3,056 s on 16 vCPUs (Intel Xeon)."]}